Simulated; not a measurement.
{"step": "Co(EtCp)* → Co* + (EtCp)*", "abbreviations": {"EtCp": "ethylcyclopentadienyl, C7H9"}, "face": "CoAl(110)", "about": "Part of a network of reactions for the thermal atomic layer deposition of CoAl on itself. The slab was cut from the crystal at rev-vdW-DF2's lattice (a = 2.839 Å), and is 6.2 Å thick, with its lowest 50% of atoms held and Al and Co outermost. It's the face that NiAl and RhAl have lowest in rev-vdW-DF2, and its surface energy is 5% above that of CoAl's own lowest, (210), at the middle of the film's range of chemical potentials. In rev-vdW-DF2's tests of this slab with Cl, CO and an adatom, a finer k-mesh than the energies' moved an energy of adsorption by up to 0.02 eV (0.8%), a wider cell (where the site was the same) by 0.006 eV (0.3%), and more held layers by 0.04 eV (1.9%), where the percentages are of those energies' mean size. The clean slab has no moment in rev-vdW-DF2, but r²SCAN+rVV10 has a magnetic state that is 41 meV an atom lower, which isn't used.", "method": "Plane-wave PAW DFT in our DFT code. rev-vdW-DF2 made the structures and vibrations, from starts that learned potentials proposed, and r²SCAN+rVV10, optB88-vdW and RPBE are single points on those structures. optB88-vdW is close kin to rev-vdW-DF2, so their agreement shows little, and RPBE has no dispersion, so it binds large fragments too weakly. A star marks what is adsorbed. Each fragment is alone in its cell on a clean face, where a film that grows is crowded and rough. Energies are electronic, with no zero-point energy unless they say so. The slab is Al32Co32, with its lowest 32 atoms held, in a cell of 0.91 nm² by 25 Å, with a dipole correction. Its k-mesh is 2×2 shifted for structures and 3×3 shifted for energies, which are extrapolated from a Gaussian smearing of 0.2 eV. Each energy had a search for lower electronic states. rev-vdW-DF2's also tested for a magnet, and the other methods have spin only where it found one. Wavenumbers are with the slab held still, so by the reduced mass the stretch of a bond to one of its atoms is too low, by up to about half where that atom is much the lighter. Reactants and products are each at their lowest found, and apart, from runs that aren't among those timed here. Atoms count as bonded within 1.22 times the sum of their covalent radii plus 0.1 Å, and hollows of different stacking aren't told apart.", "search": "The learned potential PET-MAD began 32 scans, and refined the lowest, which it also tried at 24 other places. Another learned potential climbed from 32 copies of the lowest tops. DFT tried 2 of the lowest paths, and a lower one may exist. Moves between sites and conformers are taken to be faster than the step. One calculator jumped between all these structures, which is the likely cause of any warning on its trajectory's energy.", "known_errors": ["Against 15 barriers of small molecules on Ru, Rh, Ir and NiAl, derived from measurements (three are those of functionals that match molecular beams, one of them RPBE), the mean absolute error was 0.41 eV (46% of the mean size) in rev-vdW-DF2, 0.50 (55%) in r²SCAN+rVV10, 0.35 (39%) in optB88-vdW and 0.16 (18%) in RPBE. On average rev-vdW-DF2 put the 7 from the gas 0.56 eV (77%) too low, the 5 splittings on the surface 0.29 eV (31%) too low and the 3 recombinations 0.28 eV (22%) too high. In rev-vdW-DF2, 29 differences between them of over 0.2 eV (0.87 on average) were 58% off, and 86% had the right sign. So rev-vdW-DF2 missed our pass mark (0.2 eV and 25%, with differences under 50% off and 85% right in sign). RPBE met it. Trends between faces are barely tested. No measured case had a halogen, a precursor or a large ligand, or was on Mo or a silicide.", "In all 26 whole reactions that were checked against tabulated enthalpies (of metal halides, carbonyls and RuO₄), all four methods put the way from the gaseous precursor to the film too far uphill, by a mean 1.6 to 1.9 eV a molecule (47% to 57% of the mean size). Their spread doesn't show this error, and how it's shared among the steps is unknown.", "A random 162 steps were searched again on PET-MAD alone, about three times as hard and from another seed. In rev-vdW-DF2 its top was over 0.1 eV lower (about 14% of a typical barrier) in 24, and that much higher in 11. Only 10 of the lower ones were converged saddles that lead to the products, and those were at most 0.5 eV lower.", "As a test of the program alone, VASP made r²SCAN+rVV10 single points on the same structures for 1099 steps of smaller fragments without spin. Its barriers differed from our DFT code's by a mean 0.004 eV (0.6% of their mean size), and by at most 0.03."], "outcome": "The top is a saddle that was converged on DFT's forces, with a negative curvature along its mode. DFT relaxations from its two sides gave the structures before and after it. Those could stop at 0.05 eV/Å, so either may be a shelf and no true minimum. It's the highest point of a path of several stages, not all of which DFT followed.", "top_above_the_reactants_eV": {"rev-vdW-DF2": 1.39, "optB88-vdW": 1.5, "RPBE": 1.77}, "reaction_energy_eV": {"rev-vdW-DF2": 0.71, "optB88-vdW": 0.8, "RPBE": 1.01, "signs": "agree"}, "rates": {"about": "By transition-state theory, at kT/h over the highest in free energy of the top and the two sides, with no tunnelling, diffusion or count of equivalent paths. Where two fragments meet, a constant is per site, and is to be multiplied by both coverages. The adsorbate's atoms vibrate harmonically on a rigid slab, with imaginary modes and those under 50 cm⁻¹ raised to that, which understates the entropy of what is loosely bound.", "°C": [200, 300, 400], "forward": {"rev-vdW-DF2_zero_point_change_to_the_top_eV": -0.08, "rev-vdW-DF2_prefactor_over_the_top_at_300_°C_per_s": "1.3e+12", "log10_rate_constant_per_s": {"rev-vdW-DF2": [-1.8, 0.7, 2.4], "r²SCAN+rVV10": [-3.8, -1.0, 1.0], "optB88-vdW": [-3.0, -0.3, 1.5], "RPBE": [-5.9, -2.7, -0.5], "range": [4.1, 3.4, 2.9], "range_without_RPBE": [2.0, 1.7, 1.4]}}, "backward": {"rev-vdW-DF2_zero_point_change_to_the_top_eV": -0.02, "rev-vdW-DF2_prefactor_over_the_top_at_300_°C_per_s": "1.5e+12", "log10_rate_constant_per_s": {"rev-vdW-DF2": [5.2, 6.5, 7.3], "r²SCAN+rVV10": [5.6, 6.8, 7.6], "optB88-vdW": [4.9, 6.2, 7.1], "RPBE": [4.3, 5.7, 6.7], "range": [1.3, 1.1, 0.9], "range_without_RPBE": [0.7, 0.6, 0.5]}}}, "in_rev-vdW-DF2": {"apart": {"Co(EtCp)*": "Co to 2 Al and 2 Co", "Co*": "Co to 2 Al and 2 Co", "(EtCp)*": "C to 1 Co (×2); C to 1 Al and 1 Co"}, "along_the_path": {"before": {"eV_against_the_top_on_the_structures_mesh": -0.89, "parting_Co1–C14_Å": 1.99, "bonded": "Co to 2 Al and 2 Co; C to 1 Co (×4); C to 1 Al"}, "top": {"eV_against_the_top_on_the_structures_mesh": 0.0, "parting_Co1–C14_Å": 3.07, "bonded": "Co to 2 Al and 2 Co; C to 1 Al (×2); C to 1 Co (×3)"}, "after": {"eV_against_the_top_on_the_structures_mesh": -0.49, "parting_Co1–C14_Å": 3.62, "bonded": "Co to 2 Al and 2 Co; C to 1 Al; C to 1 Co (×2); C to 1 Al and 1 Co (×2)"}}, "at_the_top": {"bonds_to_the_slab_Å": {"Co1–Co(s)": [2.22, 2.22], "Co1–Al(s)": [2.42, 2.63], "C9–Al(s)": [2.37], "C10–Co(s)": [2.1], "C12–Co(s)": [2.1], "C14–Al(s)": [2.31], "C16–Co(s)": [2.06]}, "own_bonds_Å": {"C2–C6": 1.54, "C6–C9": 1.52, "C9–C10": 1.5, "C10–C12": 1.45, "C12–C14": 1.47, "C9–C16": 1.44, "C14–C16": 1.44}, "bader_charge_e": -1.31, "bader_charges_e": {"Co1": -0.41, "C2": 0.03, "C6": 0.05, "C9": -0.28, "C10": -0.21, "C12": -0.17, "C14": -0.32, "C16": -0.13}, "work_function_eV": {"clean": 5.0, "with_it": 3.79}, "d_band_centre_of_the_bonded_atoms_when_clean_eV": -0.72, "moment_of_the_cell_μB": 5.54, "largest_move_of_a_slab_atom_Å": 0.27, "wavenumbers_cm-1": "114i 76 84 102 121 132 147 159 199 211 226 314 334 408 538 581 606 628 755 763 780 807 836 895 934 941 967 1010 1024 1033 1145 1179 1221 1264 1279 1295 1321 1353 1373 1417 1442 1450 2904 2940 2943 3001 3010 3010 3043 3067 3089", "structure_Å": "Co1 0.00 0.00 1.47; C2 4.83 -4.24 4.26; H3 5.38 -3.30 4.44; H4 5.35 -5.04 4.82; H5 3.82 -4.13 4.68; C6 4.78 -4.58 2.77; H7 4.27 -5.54 2.61; H8 5.81 -4.71 2.38; C9 4.05 -3.49 2.00; C10 4.61 -2.11 1.89; H11 5.57 -1.88 2.35; C12 3.50 -1.18 1.95; H13 3.58 -0.19 2.41; C14 2.27 -1.98 2.07; H15 1.35 -1.62 2.54; C16 2.62 -3.38 2.12; H17 1.99 -4.14 2.58; Al(s) -1.57 1.10 -0.01; Al(s) 1.76 -1.23 -0.06; Co(s) 0.98 1.09 -0.19; Co(s) -0.71 -1.30 -0.18; Al(s) 5.13 -3.61 -0.10; Co(s) 4.25 -1.27 -0.01; Co(s) 2.64 -3.59 0.07"}}, "doubts": ["Some of these results are doubtful; see the notes after them."], "notes_on_the_results": {"doubts": ["Co(EtCp)* has a moment, but r²SCAN+rVV10 would make the whole slab a magnet. So that method ran without spin, and its energy includes rev-vdW-DF2's change with spin, of -0.03 eV.", "Co* has a moment, but r²SCAN+rVV10 would make the whole slab a magnet. So that method ran without spin, and its energy includes rev-vdW-DF2's change with spin, of -0.68 eV.", "Co* has a moment in RPBE that differs from rev-vdW-DF2's by over 2 μB, so that energy may include the slab's own magnetism.", "Co* had the program's warning on its electronic state: unconfirmed state.", "The top has a moment, but r²SCAN+rVV10 would make the whole slab a magnet. So that method ran without spin, and its energy includes rev-vdW-DF2's change with spin, of -0.65 eV.", "The top has a moment in RPBE that differs from rev-vdW-DF2's by over 2 μB, so that energy may include the slab's own magnetism."]}, "run_times": ["a search for a fragment's poses with the learned potential PET-MAD (81 atoms): 601 s on 16 vCPUs (Intel Xeon).", "a search for a step's saddles with the learned potential PET-MAD (81 atoms): 2,652 s on 16 vCPUs (Intel Xeon).", "rev-vdW-DF2 search for a saddle and its ends in our DFT code, with the learned potential PET-MAD choosing the steps (81 atoms): 1,484 s on 16 vCPUs (AMD EPYC).", "rev-vdW-DF2 relaxation of a slab in our DFT code (64 atoms): 17 s on 16 vCPUs (AMD EPYC).", "rev-vdW-DF2 single point on a slab in our DFT code, with a search for lower electronic states, 4 runs (64 to 81 atoms): 11 to 645 s each on 16 vCPUs (AMD EPYC, Intel Xeon).", "r²SCAN+rVV10 single point on a slab in our DFT code, with a search for lower electronic states, 2 runs (64 to 81 atoms): 66 to 145 s each on 16 vCPUs (AMD EPYC, Intel Xeon).", "optB88-vdW single point on a slab in our DFT code, with a search for lower electronic states, 2 runs (64 to 81 atoms): 23 to 260 s each on 16 vCPUs (AMD EPYC).", "RPBE single point on a slab in our DFT code, with a search for lower electronic states, 2 runs (64 to 81 atoms): 18 to 345 s each on 16 vCPUs (AMD EPYC).", "searches for saddles and their ends with a learned potential, and not DFT (81 atoms): 8 s on one shared H100.", "rev-vdW-DF2 force constants of an adsorbate by finite differences in our DFT code, 3 runs (81 atoms): 550 to 1,126 s each on 16 vCPUs (AMD EPYC, Intel Xeon)."]}